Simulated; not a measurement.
{"formula": "BaZrS3", "space_group": "Pnma", "property": "point defect", "of": {"defect": "Cl on S's site", "site": ["S", "4c", 0.4951, 0.25, 0.5633]}, "method": {"name": "r²SCAN+rVV10 supercell at one k-point, searched from several starting structures in PBEsol, corrected for its size, and set against HSE06's band edges", "program": "VASP 6.6.1, with our DFT code for the band edges and the permittivity, and pydefect 0.10.1 for the correction", "known_error": "Twenty donors' levels were 0.15 eV from measured ones on average, but the seven deeper than 0.1 eV were 0.4 off and the worst 1.4; formation energies were 0.5 eV off for Schottky and Frenkel pairs, nearly all in halides, and a like calculation of neutral oxygen vacancies was 0.8 eV off."}, "notes": ["Only the nearest neighbours are listed, so longer bonds may be left out.", "The remaining notes are on the crystal's structure and ground state.", "The gap in r²SCAN+rVV10 is typically 20 to 30% too narrow, by our tests."], "caution": "Some of these results are doubtful; see the notes after them.", "values": {"host_band_gap_eV": 1.81, "stable_charges": [1, 0], "transition_levels": [{"charges": "+1/0", "above_valence_band_eV": 1.81, "below_conduction_band_eV": 0.0, "kind": "shallow donor"}], "formation_energy_with_fermi_level_at_valence_band_top_eV": {"+1": -1.39, "0": 0.42}, "formation_energy_with_fermi_level_in_mid_gap_eV": -0.49, "growth_for_these_energies": {"favours_the_defect": "most", "chemical_potentials_from_elements_at_0_K_eV": {"Cl": -2.87, "S": -1.82}, "in_equilibrium_with": ["solid BaCl₂ from the Materials Project", "solid ZrS (structure by analogy)"]}}, "structure": {"cell": {"a": 7.098, "b": 9.993, "c": 7.011}, "sites": [["Ba", "4c", 0.0467, 0.25, 0.4902], ["Zr", "4a", 0, 0, 0], ["S", "4c", 0.4951, 0.25, 0.5633], ["S", "8d", 0.2105, 0.533, 0.7105]], "relaxed_in": "r²SCAN+rVV10", "starting_structure": "a calculated one from the Materials Project"}, "ground_state": {"method": "r²SCAN+rVV10", "program": "our DFT code", "energy_above_hull_meV_per_atom": 0, "magnetic_order": "none"}, "notes_on_the_results": {"notes": ["Charges from +1 to −1 were calculated, in a supercell of 60 atoms whose images lie 10.0 Å apart. There, at one mean-value k-point, away from Γ, VASP relaxed ten defect structures with PBEsol, and then, with r²SCAN+rVV10, the best at each charge that the defect held. A relaxation stops, often at its first step in the second functional, once it is predicted to gain under 4 meV more in the first or 8 meV in the second, and that gain is counted. One that runs out of steps may have up to 50 meV left. The size correction (after Kumagai and Oba) uses a static permittivity of 59 to 66 by axis. Of two sites it is on the one that is lowest at a charge of +1, by 0.02 eV in PBEsol. Its other charges were started only there, and on another site its levels may differ.", "Aligned by the mean electrostatic potential, HSE06's valence-band top lies 0.35 eV below r²SCAN+rVV10's, and its conduction-band bottom 0.13 eV above r²SCAN+rVV10's, whose gap is 1.33 eV with the supercell's settings. Unless it is said below, a deep level stays put while those edges move, so its depth changes by that edge's shift.", "The level (+1/0) is shallow: no deeper state of its electron was found by a search that began in PBEsol, and a hydrogen-like model with a calculated band mass of 0.36 free-electron masses binds it by under 0.01 eV.", "At a charge of +1, it has 2 Zr at 2.68 Å and 2 Ba at 3.17 to 3.29 Å, where S had 2 Zr at 2.54 Å and 2 Ba at 3.15 to 3.22 Å.", "At a charge of −1 the extra electrons spread widely from each of the search's usual starting structures that settled in PBEsol, whose conduction band lies too low. So three distorted starting structures were relaxed again at a k-point where that band lies 0.60 eV higher. None gave a settled structure with those electrons localised in the gap. A DX centre isn't ruled out.", "Cl₂ is taken as no richer than at 1000 K and 1 bar, and all else is at 0 K. With the Fermi level less than 1.39 eV above the valence-band top its energy is below zero, so it would form until it had pushed the Fermi level back."]}, "run_times": {"this_property": ["Our DFT code, r²SCAN single point, 2 runs (20 atoms): 14 s (24 k-points) and 29 s (90 k-points) on 4 vCPUs (Intel Xeon 6975P-C).", "Our DFT code, r²SCAN single point with band energies, 4 runs (20 atoms): from 12 s (32 k-points, bands at 4 k-points) to 36 s (24 k-points, bands at 57 k-points) on 4 vCPUs, summing to 1.8 min.", "Our DFT code, HSE06 single point with band energies (20 atoms, 32 k-points, bands at 4 k-points): 2.2 min on 32 vCPUs (AMD EPYC).", "Our DFT code, r²SCAN DFPT Γ-point phonons, permittivity and Born charges with their ground state (20 atoms, 72 k-points, further k-points of its own for the field's response): 2.7 min on 16 vCPUs (AMD EPYC).", "pydefect, finite-size charge corrections, 10 runs: 2 to 4 s each on 4 vCPUs (AMD EPYC), summing to 37 s.", "Its runs, timed or not, include those on the perfect crystal, and any on an element, but not those behind its hull of competing phases."]}}